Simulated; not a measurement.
{"formula": "Ba3OS2", "space_group": "C2/c", "property": "spin–orbit splittings at the band edges", "method": {"name": "r²SCAN with spin–orbit coupling", "program": "dft", "known_error": "In our tests on 11 semiconductors with no atom heavier than tellurium, r²SCAN's split-off energies were typically 5% under the measured ones (in Carrier and Wei, arXiv:cond-mat/0403409), while its gaps are usually too narrow, and its spin splittings have had only one test against measurement (Sakano et al., arXiv:1205.3005)."}, "notes": ["The bands, and so the gap, were made self-consistent with spin–orbit coupling, with no atom moved.", "The crystal has an inversion, which with time reversal keeps every level twofold, so no band's spins are split.", "Coordinates of k are in the reciprocal axes of the conventional cell.", "The remaining notes are on the crystal's structure and ground state.", "The gap in r²SCAN+rVV10 is typically 20 to 30% too narrow, by our tests."], "values": {"r²SCAN_gap_without_the_coupling_eV": 3.17, "r²SCAN_gap_with_the_coupling_eV": 3.17, "valence_top_at": "zone-boundary point k = (0.5, 0.5, −0.5)", "conduction_bottom_at": "near k = (0, 0.83, 0)", "valence_spin_splitting_meV": 0, "valence_spin_splitting_coefficient_α_eV_Å": 0, "conduction_spin_splitting_meV": 0, "conduction_spin_splitting_coefficient_α_eV_Å": 0}, "structure": {"cell": {"a": 6.846, "b": 13.933, "c": 15.253, "beta": 95.2}, "sites": [["Ba", "4e", 0, 0.0217, 0.25], ["Ba", "4e", 0, 0.3953, 0.25], ["Ba", "8f", 0.1766, 0.3195, 0.8698], ["Ba", "8f", 0.2323, 0.0969, 0.5274], ["O", "8f", 0.22, 0.4938, 0.8432], ["S", "8f", 0.24, 0.102, 0.9278], ["S", "8f", 0.2217, 0.2094, 0.3429]], "relaxed_in": "r²SCAN+rVV10", "starting_structure": "a calculated one from the Alexandria database"}, "ground_state": {"method": "r²SCAN+rVV10", "program": "dft", "energy_above_hull_meV_per_atom": 107, "magnetic_order": "none"}, "notes_on_the_results": {"notes": ["Without the coupling, neither edge is a threefold level that lies clear of the other bands, so no split-off energy is given."]}, "run_times": {"this_property": ["r²SCAN single point (24 atoms, 16 k-points): 24 s on 4 vCPUs (AMD EPYC).", "r²SCAN single point (24 atoms, 75 k-points): 12 s on 16 vCPUs (AMD EPYC).", "r²SCAN single point with band energies, 3 runs (24 atoms, 16 k-points): from 8 s (bands at 9 k-points) to 16 s (bands at 27 k-points) on 16 vCPUs (AMD EPYC), summing to 36 s.", "r²SCAN+SOC single point with band energies (24 atoms, 16 k-points, with a search for the band edges over many further k-points): 35 s on 16 vCPUs (AMD EPYC).", "Together these used 24 vCPU-minutes."]}}